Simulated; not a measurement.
{"formula": "CaPb3Zr4O12", "space_group": "P1", "property": "electric field gradients and quadrupole couplings", "method": {"name": "r²SCAN", "program": "dft", "known_error": "In our tests on 74 crystals, 83 quadrupole couplings of various elements lay typically 10% from the measured ones, and within 25% four times in five, though small ones can be far off."}, "notes": ["The gradients are for atoms at rest. Vzz is the tensor's principal value of largest size. A coupling is the size of eQVzz/h, for the isotope's tabulated quadrupole moment Q (Stone, IAEA, INDC(NDS)-0833, 2021). A site's number counts its element's sites in the structure's order.", "Spin–orbit coupling is left out, which can move the gradients at and beside Pb. In our tests it moved some heavy elements' by next to nothing, and Bi's in Bi₂Se₃ by over half.", "We haven't compared a gradient at Pb1, Pb2 and Pb3 with measurement, so the known error doesn't cover it.", "The remaining notes are on the crystal's structure and ground state.", "The gap in r²SCAN is typically 20 to 30% too narrow, by our tests.", "With spin–orbit coupling a gap in r²SCAN is usually too narrow, so it needn't be nearer the real one than the gap without."], "caution": "Some of these results are doubtful; see the notes after them.", "structure": {"cell": {"a": 5.829, "b": 5.881, "c": 8.233, "alpha": 90.75, "beta": 90.02, "gamma": 90.15}, "sites": [["Ca", "1a", 0.0003, 0.0051, -0.0056], ["Pb", "1a", -0.0049, 0.0162, 0.4839], ["Pb", "1a", 0.5114, 0.5196, 0.9851], ["Pb", "1a", 0.5185, 0.5167, 0.4868], ["Zr", "1a", 0.0086, 0.5614, 0.7222], ["Zr", "1a", 0.0088, 0.5518, 0.2171], ["Zr", "1a", 0.5018, 0.0577, 0.7234], ["Zr", "1a", 0.5038, 0.0526, 0.217], ["O", "1a", 0.0609, 0.5976, 0.464], ["O", "1a", 0.2112, 0.8682, 0.7536], ["O", "1a", 0.2216, 0.2836, 0.159], ["O", "1a", 0.272, 0.799, 0.1712], ["O", "1a", 0.2862, 0.3544, 0.7389], ["O", "1a", 0.4519, 0.0906, 0.4636], ["O", "1a", 0.5955, 0.0921, 0.964], ["O", "1a", 0.712, 0.3612, 0.2362], ["O", "1a", 0.7404, 0.811, 0.6748], ["O", "1a", 0.7649, 0.3152, 0.6772], ["O", "1a", 0.794, 0.858, 0.2323], ["O", "1a", 0.9407, 0.5936, 0.9651]], "relaxed_in": "r²SCAN", "starting_structure": "a calculated one from the Materials Project"}, "values": {"sites": {"Ca": {"Vzz_1e21_V_per_m2": 1.61, "asymmetry": 0.43, "isotope": "43Ca", "quadrupole_coupling_size_MHz": 1.59, "highest_NQR_line_MHz": 0.334}, "Pb1": {"Vzz_1e21_V_per_m2": -10.8, "asymmetry": 0.58}, "Pb2": {"Vzz_1e21_V_per_m2": 4.04, "asymmetry": 0.69}, "Pb3": {"Vzz_1e21_V_per_m2": -10.4, "asymmetry": 0.96}, "Zr1": {"Vzz_1e21_V_per_m2": 2.48, "asymmetry": 0.39, "isotope": "91Zr", "quadrupole_coupling_size_MHz": 10.6, "highest_NQR_line_MHz": 3.08}, "Zr2": {"Vzz_1e21_V_per_m2": 3.85, "asymmetry": 0.78, "isotope": "91Zr", "quadrupole_coupling_size_MHz": 16.4, "highest_NQR_line_MHz": 4.49}, "Zr3": {"Vzz_1e21_V_per_m2": -3.67, "asymmetry": 0.62, "isotope": "91Zr", "quadrupole_coupling_size_MHz": 15.6, "highest_NQR_line_MHz": 4.4}, "Zr4": {"Vzz_1e21_V_per_m2": 3.14, "asymmetry": 0.6, "isotope": "91Zr", "quadrupole_coupling_size_MHz": 13.4, "highest_NQR_line_MHz": 3.77}, "O1": {"Vzz_1e21_V_per_m2": 2.12, "asymmetry": 0.44, "Vzz_axis": "at 82° to its shortest bond (to Zr)", "isotope": "17O", "quadrupole_coupling_size_MHz": 1.31, "highest_NQR_line_MHz": 0.379}, "O2": {"Vzz_1e21_V_per_m2": 1.79, "asymmetry": 0.47, "Vzz_axis": "at 86° to its shortest bond (to Zr)", "isotope": "17O", "quadrupole_coupling_size_MHz": 1.11, "highest_NQR_line_MHz": 0.32}, "O3": {"Vzz_1e21_V_per_m2": 1.73, "asymmetry": 0.37, "Vzz_axis": "at 83° to its shortest bond (to Zr)", "isotope": "17O", "quadrupole_coupling_size_MHz": 1.07, "highest_NQR_line_MHz": 0.313}, "O4": {"Vzz_1e21_V_per_m2": 1.14, "asymmetry": 0.8, "Vzz_axis": "at 88° to its shortest bond (to Zr)", "isotope": "17O", "quadrupole_coupling_size_MHz": 0.707, "highest_NQR_line_MHz": 0.193}, "O5": {"Vzz_1e21_V_per_m2": 1.75, "asymmetry": 0.83, "Vzz_axis": "at 86° to its shortest bond (to Zr)", "isotope": "17O", "quadrupole_coupling_size_MHz": 1.08, "highest_NQR_line_MHz": 0.295}, "O6": {"Vzz_1e21_V_per_m2": 1.74, "asymmetry": 0.54, "Vzz_axis": "at 90° to its shortest bond (to Zr)", "isotope": "17O", "quadrupole_coupling_size_MHz": 1.08, "highest_NQR_line_MHz": 0.307}, "O7": {"Vzz_1e21_V_per_m2": 2.08, "asymmetry": 0.36, "Vzz_axis": "at 89° to its shortest bond (to Zr)", "isotope": "17O", "quadrupole_coupling_size_MHz": 1.29, "highest_NQR_line_MHz": 0.377}, "O8": {"Vzz_1e21_V_per_m2": 1.72, "asymmetry": 0.64, "Vzz_axis": "at 88° to its shortest bond (to Zr)", "isotope": "17O", "quadrupole_coupling_size_MHz": 1.06, "highest_NQR_line_MHz": 0.299}, "O9": {"Vzz_1e21_V_per_m2": 2.22, "asymmetry": 0.47, "Vzz_axis": "at 87° to its shortest bond (to Zr)", "isotope": "17O", "quadrupole_coupling_size_MHz": 1.38, "highest_NQR_line_MHz": 0.397}, "O10": {"Vzz_1e21_V_per_m2": 2.04, "asymmetry": 0.47, "Vzz_axis": "at 87° to its shortest bond (to Zr)", "isotope": "17O", "quadrupole_coupling_size_MHz": 1.26, "highest_NQR_line_MHz": 0.365}, "O11": {"Vzz_1e21_V_per_m2": 1.36, "asymmetry": 0.28, "Vzz_axis": "at 85° to its shortest bond (to Zr)", "isotope": "17O", "quadrupole_coupling_size_MHz": 0.843, "highest_NQR_line_MHz": 0.249}, "O12": {"Vzz_1e21_V_per_m2": 1.21, "asymmetry": 0.38, "Vzz_axis": "at 87° to its shortest bond (to Zr)", "isotope": "17O", "quadrupole_coupling_size_MHz": 0.749, "highest_NQR_line_MHz": 0.219}}}, "ground_state": {"method": "r²SCAN", "program": "dft", "energy_above_hull_meV_per_atom": 42, "magnetic_order": "none"}, "notes_on_the_results": {"notes": ["By Löwdin's projections, O1's p orbital along the axis of Vzz holds 1.65 electrons, and the two across it 1.68 each on average; O7's p orbital along the axis of Vzz holds 1.65 electrons, and the two across it 1.69 each on average; O9's p orbital along the axis of Vzz holds 1.64 electrons, and the two across it 1.68 each on average. These counts move charge from anions to cations, so they compare only between sites with like neighbours, and to about 0.03 electron. In our tests an imbalance of under 0.2 electron followed the gradient poorly.", "Where the asymmetry is near 1, Vzz's sign and axis say little."]}, "run_times": {"this_property": ["r²SCAN single point with electric field gradients (20 atoms, 150 k-points): 31 s on 16 vCPUs (Intel Xeon).", "r²SCAN single point (20 atoms, 150 k-points): 42 s on 16 vCPUs (Intel Xeon).", "Together these used 19 vCPU-minutes."]}}